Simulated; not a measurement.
{"formula": "LaRu4P12", "space_group": "Im-3", "property": "the elastic constants, and the bulk, shear and Young's moduli", "method": {"name": "small strains, starting from the crystal as relaxed in PBE", "program": "our DFT code", "run_in": "PBE", "as_run": ["Our DFT code strained the relaxed crystal, in PBE."], "in_general": "The cell is strained slightly along each independent direction, its atoms are relaxed, and the elastic constants are read from the stresses, in the ground state's own method and magnetic order. The moduli are Hill's means for a dense polycrystal at 0 K. They say how a perfect crystal gives at first, and nothing of when it yields or breaks. Our DFT code, VASP or ABINIT gives the forces and stresses, and our own scripts fit the constants to them. Outside our DFT code they also relax the atoms, and they correct VASP's stress for its cutoff."}, "notes": ["Our DFT code strained the relaxed crystal, in PBE."], "structure": {"cell": {"a": 8.109}, "sites": [["La", "2a", 0, 0, 0], ["Ru", "8c", 0.25, 0.25, 0.25], ["P", "24g", 0, 0.1444, 0.3579]], "relaxed_in": "PBE", "starting_structure": "a calculated one from the Materials Project"}, "values": {"bulk_modulus_in_GPa": 163, "shear_modulus_in_GPa": 100, "Young's_modulus_in_GPa": 249}, "notes_on_the_results": {"notes": ["Elastic constants in GPa (atoms relaxed under strains of about 2%): C₁₁ = 291, C₁₂ = 99.3, C₄₄ = 103.", "A polycrystal, by Hill's mean: bulk modulus 163 GPa, shear modulus 100 GPa, Young's modulus 249 GPa, Poisson's ratio 0.25."]}, "run_times": {"this_calculation": ["Our DFT code, PBE relaxation in a fixed cell for the elastic constants, 2 runs (17 atoms, 10×10×10 k-mesh): 56 s (4 steps) and 91 s (5 steps) on 16 vCPUs (AMD EPYC)."]}}